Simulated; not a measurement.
{"formula": "Cs3Mg2Br7", "space_group": "I4/mmm", "property": "orbital make-up of the electronic states", "method": {"name": "r²SCAN+rVV10, with Löwdin's projections of the states", "program": "our DFT code", "known_error": "In our tests on 61 crystals, our DFT code and VASP agreed within 0.05 eV on a centre and 1 point on a share nine times in ten, but another choice of orbitals often changes a share by 10 to 60% of itself, and typically moves a centre by 0.1 eV, or by 0.3 for an early metal's d and 0.7 for a metal's p."}, "notes": ["Our DFT code projects the states on free atoms' orbitals, made orthogonal by Löwdin's method, and our own script averages over energy, so counts and shares are approximate.", "A shell's centre is the mean energy of the middle 80% of its filled states, over all its element's atoms, and its marks are the means around their 10% and 90% points. Its count includes its share of the bonds, so a formally empty shell has one too.", "Energies are from the valence-band top, and states are counted down to −17 eV. A shell may have gaps between its marks, so its centre is a mean and needn't be a level. Weight in a distant band can pull a mark far out, and the centre too.", "The shares of the highest filled and the lowest empty state are means over any states that are degenerate with them. Those within 0.3 eV can differ, since a flatter band nearby can outweigh that state.", "The empty d shell of Cs isn't projected on, so the other atoms' shares take in part of that weight.", "These states are calculated without spin–orbit coupling, which would split Br 4p and Cs 5p.", "The remaining notes are on the crystal's structure and ground state.", "The gap of a halide in r²SCAN+rVV10 is typically 25 to 35% too narrow, by our tests."], "caution": "Some of these results are doubtful; see the notes after them.", "values": {"filled_shells": {"Cs 5p": {"electrons_per_atom": 6.0, "centre_eV": -6.49, "lower_mark_eV": -6.6, "upper_mark_eV": -6.2}, "Br 4p": {"electrons_per_atom": 5.8, "centre_eV": -1.21, "lower_mark_eV": -2.8, "upper_mark_eV": -0.3}}, "shares_within_0.3_eV_of_the_valence_band_top_percent": {"Br 4p": 99, "the rest": 1}, "shares_within_0.3_eV_of_the_conduction_band_bottom_percent": {"Br 4p": 7, "the rest": 93}, "shares_of_the_highest_filled_state_percent": {"Br 4p": 99, "the rest": 1}, "shares_of_the_lowest_empty_state_percent": {"Br 4p": 5, "the rest": 95}}, "structure": {"cell": {"a": 5.35, "c": 28.188}, "sites": [["Cs", "2a", 0, 0, 0], ["Cs", "4e", 0, 0, 0.1824], ["Mg", "4e", 0, 0, 0.4035], ["Br", "2b", 0, 0, 0.5], ["Br", "4e", 0, 0, 0.3099], ["Br", "8g", 0, 0.5, 0.0934]], "relaxed_in": "r²SCAN+rVV10", "starting_structure": "a calculated one from the Alexandria database"}, "ground_state": {"method": "r²SCAN+rVV10", "program": "our DFT code", "energy_above_hull_meV_per_atom": 19, "magnetic_order": "none"}, "notes_on_the_results": {"notes": ["The highest energy at which Cs 5p holds most of the states is −6.21 eV, and the next band begins 1.85 eV above that.", "The rest of the states lies in shells that aren't named, such as most elements' outer s, or in no orbital, as between the atoms. At the conduction-band bottom it is so large that the named shells are a poor description. Most metals' empty p shells aren't projected on, so their neighbours' counts and shares take in part of that weight."]}, "run_times": {"this_property": ["Our DFT code, r²SCAN+rVV10 single point with density of states (12 atoms, 5×5×5 k-mesh, 11×11×11 k-mesh for the density of states): 49 s on 16 vCPUs (Intel Xeon)."]}}